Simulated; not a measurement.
{"property": "core-level binding energies and their shifts (XPS)", "surface": "amorphous Si₃N₄ with 4.3 NH₂ and 4.3 NH per nm²", "species": "The face's own top atoms, with nothing added.", "structure_from": "r²SCAN+rVV10 in our DFT code relaxed it.", "series": ["Core levels of NHx-ended silicon nitride, changing its form and face"], "slab": "The slab was cut from a glass that learned NEP potentials quenched from the melt, and that r²SCAN+rVV10 relaxed to zero stress. Its lower part is held, and the cut bonds there are capped with H. The learned PET-MAD-S 1.6 annealed both the glass and the slab's top, and r²SCAN+rVV10 then chose among several forms. Here its cell has 31 Si, 46 N and 28 H in all, on 1.16 nm². This is one patch of 1.2 nm² of one glass, whose sites differ from each other and from other patches'. Its top has tetrahedra that share an edge, which may be unusually reactive. The clean face is metastable, as a rearranged form of a slab of 105 atoms lies about 2.9 eV lower in r²SCAN+rVV10.", "definition": "A binding energy is the energy that takes one electron out of that atom's core shell, with the other electrons relaxed and the nuclei held, as in the main line of an X-ray photoelectron spectrum (XPS). It counts from the clean face's vacuum level, with the substrate's own lines held where they are on the clean face, as spectra are aligned in practice. A measured spectrum counts from the sample's Fermi level, and so lies several eV lower, so it's the distances between the lines here, the substrate's included, that compare with one. A shift is this line less the other, so that a positive one is a higher binding energy. Its initial-state part is the change in the depth of the shell's Kohn–Sham level without a hole, and its final-state part is the rest, which is negative where the hole is better screened. Satellites, multiplets and vibrations are left out.", "method": "Plane-wave PAW DFT in VASP 6.6.1, in r²SCAN, HSE06 and PBEsol, all on that one structure, with a cutoff of 450 eV, real-space projectors, Gaussian smearing of 0.05 eV, the Γ point, and the Coulomb kernel cut off across the vacuum. The PAW files are Si_GW, N_GW and H. Each energy is the difference of two self-consistent total energies, with and without the hole (ΔSCF). The hole is spherical and has no spin, and the rest of the core is frozen. The runs have no spin. The electron leaves the slab. Our own classical correction turns the thin slab, with a hole in every cell, into a thick solid with one hole. It treats the hole as a charge in a layered dielectric (after Komsa and Pasquarello, Phys. Rev. Lett. 110, 095505, 2013), whose permittivity is the slab's own answer to a field in r²SCAN. With a hole the bands' fillings are held, with few or no empty bands, so VASP's warnings of too few bands and of their order are expected. The energy is minimised until a step gains under 3 meV, or for at most 16 steps (twice, if those still gain over 30), in PBEsol from the ground state's orbitals, and then in each other functional from the last one's. That aims at the state which grows out of the ground state, though where the hole pulls an empty level down, electrons can drift into it. Charges are Bader's, from critic2, and count the hole's own. They're only a rough guide to a shift, since a hole makes its atom's basin swell, and the border between two atoms of one element moves easily. A bond here is a distance within about 0.4 Å of the sum of two covalent radii.", "scale": "The calculation gives only differences, so each functional is made to match one measured line of each element, which no shift depends on: N 1s at 405.52 eV in NH3 gas (as given by Jana and Herbert, 2023); Si 2p3/2 at 107.1 eV in SiH4 gas (our estimate from the 107.3 eV that Ozaki et al., 2016 give for Si 2p, which we take for the doublet's centre).", "known_errors": "Our lab check was on OH, water and small molecules on oxides, half of them on TiO₂. r²SCAN missed 14 measured shifts between two lines of one element in one sample by 0.30 eV on average, or 11% of their mean size (HSE06 by 0.31 eV and PBEsol by 0.29 eV), and by 1.1 at most, and had the right sign in 14 of the 14 of 0.2 eV or more. It missed 4 distances between lines of unlike elements by 0.34 eV on average, or 0.16% (HSE06 by 0.26 eV and PBEsol by 0.53 eV), and by 0.5 at most. That met our own marks. It had no case like this one, with such a species on this sort of substrate, so these values' errors may be larger. On the molecules by which we chose the PAW files, r²SCAN's shifts differed on average from those of all-electron PySCF, whose whole core relaxes, by 0.04 eV for N (1%; 8 molecules; 0.02 eV in the final-state part alone) and 0.18 eV for Si (7%; 6 molecules; 0.11 eV in the final-state part alone). In tests on a few insulators and semiconductors, a line moved by 0.03 eV on average and 0.16 at most with the holes twice as far apart, at the same coverage (21 holes, in PBEsol); by 0.03 eV on average and 0.10 at most with a thicker slab (9 holes, in PBEsol); by 0.01 eV on average and 0.08 at most with a finer k-mesh (15 holes, in PBEsol); by 0.03 eV on average and 0.13 at most with a cutoff of 600 eV and exact projectors (9 holes, in r²SCAN). Between our thin slabs of one compound, the distance of the substrate's own lines from each other varies by up to about 0.4 eV (0.7 in SrTiO₃). A line also depends on its structure: bonds 0.02 Å shorter moved one molecule's Hf 4f by 0.22 eV.", "substrate": {"about": "Its own lines are of a hole on one atom near the clean slab's middle, which is only 5 Å under its outermost atoms, moved by their initial-state shifts to the mean of that element's atoms there.", "binding_energy_eV": {"Si 2p3/2": {"r²SCAN": 105.23, "HSE06": 105.27, "PBEsol": 105.11}, "N 1s": {"r²SCAN": 401.02, "HSE06": 401.07, "PBEsol": 401.17}}, "standard_deviation_of_those_atoms'_levels_in_r²SCAN_eV": {"Si": 0.29, "N": 0.36}, "electronic_permittivity_in_the_slab's_middle_in_r²SCAN": 4.1}, "lines": [{"line": "N 1s", "atom": "N1", "which_is": "N bonded to 2 H and Si", "atoms_like_it_with_itself": 5, "bond_lengths_ang": {"H": [1.01, 1.01], "Si": [1.71]}, "hydrogen_bonds": ["accepted from N, 2.12 Å from the H", "donated to N, 2.14 Å from the H"], "height_over_the_clean_face's_outermost_heavy_atom_ang": -1.0, "binding_energy_eV": {"r²SCAN": 402.5, "HSE06": 402.51, "PBEsol": 402.52}, "shifts": [{"from": "the substrate's own line", "eV": {"r²SCAN": 1.48, "HSE06": 1.44, "PBEsol": 1.36}, "initial-state_part_in_r²SCAN_eV": 0.61, "final-state_part_in_r²SCAN_eV": 0.87}], "in_r²SCAN": {"bader_charge_without_and_with_the_hole_e": [-1.65, -1.42], "range_of_the_like_atoms'_initial-state_shifts_from_this_one_eV": [-0.32, 0.34], "correction_for_the_hole's_images_already_included_eV": 2.32}}, {"line": "Si 2p3/2", "atom": "Si2", "which_is": "Si bonded to 4 N", "atoms_like_it_with_itself": 12, "bond_lengths_ang": {"N": [1.71, 1.71, 1.74, 1.78]}, "height_over_the_clean_face's_outermost_heavy_atom_ang": -2.6, "binding_energy_eV": {"r²SCAN": 105.38, "HSE06": 105.43, "PBEsol": 105.26}, "shifts": [{"from": "the substrate's own line", "eV": {"r²SCAN": 0.15, "HSE06": 0.16, "PBEsol": 0.15}, "initial-state_part_in_r²SCAN_eV": 0.05, "final-state_part_in_r²SCAN_eV": 0.1}], "in_r²SCAN": {"bader_charge_without_and_with_the_hole_e": [3.07, 3.01], "range_of_the_like_atoms'_initial-state_shifts_from_this_one_eV": [-0.42, 0.59], "correction_for_the_hole's_images_already_included_eV": 2.14}}, {"line": "N 1s", "atom": "N3", "which_is": "N bonded to H and 2 Si", "atoms_like_it_with_itself": 5, "bond_lengths_ang": {"H": [1.02], "Si": [1.71, 1.74]}, "hydrogen_bonds": ["donated to N, 2.04 Å from the H"], "height_over_the_clean_face's_outermost_heavy_atom_ang": -2.2, "binding_energy_eV": {"r²SCAN": 401.38, "HSE06": 401.43, "PBEsol": 401.47}, "shifts": [{"from": "the substrate's own line", "eV": {"r²SCAN": 0.36, "HSE06": 0.36, "PBEsol": 0.3}, "initial-state_part_in_r²SCAN_eV": 0.12, "final-state_part_in_r²SCAN_eV": 0.24}], "in_r²SCAN": {"bader_charge_without_and_with_the_hole_e": [-2.01, -1.6], "range_of_the_like_atoms'_initial-state_shifts_from_this_one_eV": [-0.4, 0.15], "correction_for_the_hole's_images_already_included_eV": 2.15}}, {"line": "N 1s", "atom": "N4", "which_is": "N bonded to 3 Si", "atoms_like_it_with_itself": 1, "bond_lengths_ang": {"Si": [1.71, 1.73, 1.73]}, "height_over_the_clean_face's_outermost_heavy_atom_ang": -3.2, "binding_energy_eV": {"r²SCAN": 400.43, "HSE06": 400.49, "PBEsol": 400.62}, "why_no_shift": "In this thin slab it's one of the atoms that set the substrate's own line.", "in_r²SCAN": {"bader_charge_without_and_with_the_hole_e": [-2.3, -1.72], "correction_for_the_hole's_images_already_included_eV": 2.12}}, {"line": "N 1s", "atom": "N5", "which_is": "N bonded to 3 Si", "atoms_like_it_with_itself": 11, "bond_lengths_ang": {"Si": [1.74, 1.77, 1.79]}, "height_over_the_clean_face's_outermost_heavy_atom_ang": -3.0, "binding_energy_eV": {"r²SCAN": 401.13, "HSE06": 401.18, "PBEsol": 401.25}, "shifts": [{"from": "the substrate's own line", "eV": {"r²SCAN": 0.11, "HSE06": 0.1, "PBEsol": 0.08}, "initial-state_part_in_r²SCAN_eV": 0.19, "final-state_part_in_r²SCAN_eV": -0.08}], "in_r²SCAN": {"bader_charge_without_and_with_the_hole_e": [-2.29, -1.71], "range_of_the_like_atoms'_initial-state_shifts_from_this_one_eV": [-0.39, 0.51], "correction_for_the_hole's_images_already_included_eV": 2.14}}], "agreement_of_the_functionals": {"shifts_whose_sign_they_agree_on": 3, "shifts_whose_sign_they_disagree_on": 0, "other_shifts_within_0.1_eV_of_zero_in_one_or_more": 1, "their_mean_span": "0.05 eV, or 10% of the shifts' mean size"}, "structure": {"about": "In Å, with z along the outward normal. The atoms with lines are numbered, and the slab's nearest atoms follow.", "cell_ang": [[10.728, 0.0, 0.0], [0.593, 10.854, 0.0], [0.0, 0.0, 20.0]], "atoms": ["N1 0.00 0.00 0.00", "Si2 -2.41 -3.00 -1.58", "N3 -1.52 -4.43 -1.26", "N4 -5.82 -4.02 -2.23", "N5 -6.98 -9.59 -2.01", "H -0.84 -0.05 0.55", "H 0.71 0.62 0.35", "H -1.02 -4.59 -0.39", "Si -6.40 -2.59 -2.95", "N -1.45 -1.59 -1.60", "Si 0.25 -1.08 -1.30", "Si -6.88 -5.13 -1.42", "Si -4.64 -4.34 -1.00", "N -3.36 -3.15 -3.04", "Si -7.47 -7.97 -2.39", "Si -2.09 -5.76 -2.23", "Si -5.32 -9.45 -1.45", "N -3.84 -2.88 -0.53", "Si -8.08 -10.93 -1.57", "H -1.11 1.17 -1.37", "N -5.93 -4.89 0.04", "H -8.96 -11.26 0.57", "N -7.87 -3.19 -3.53", "N -3.75 -5.71 -1.70", "N -1.81 -5.08 -3.84", "Si -2.54 -0.41 -2.22", "N -6.44 -1.50 -1.57", "H -8.93 -8.39 -0.61", "N -6.41 -6.65 -2.08"]}, "run_times": ["the ground state of a slab in VASP, in PBEsol and then r²SCAN and then HSE06, with its answer to a field (105 atoms): 723 s on 16 vCPUs (AMD EPYC).", "a core hole of a slab in VASP, in PBEsol and then r²SCAN and then HSE06, 7 runs (105 atoms): 337 to 816 s each on 16 vCPUs (AMD EPYC, Intel Xeon)."]}